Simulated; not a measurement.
{"formula": "Mg3WO6", "space_group": "R-3", "property": "point defect", "of": {"defect": "F on O's site", "site": ["O", "18f", 0.0248, 0.1979, 0.3974]}, "method": {"name": "r²SCAN supercell at one k-point, searched from several starting structures in PBEsol, corrected for its size, and set against HSE06's band edges", "program": "VASP 6.6.1, with our DFT code for the band edges and the permittivity, and pydefect 0.10.1 for the correction"}, "notes": ["Charges from +1 to −1 were calculated, in a supercell of 80 atoms whose images lie 10.2 Å apart. There, at one mean-value k-point, away from Γ, VASP relaxed eleven defect structures with PBEsol, and then, with r²SCAN, the best at each charge that the defect held. A relaxation stops, often at its first step in the second functional, once it is predicted to gain under 4 meV more in the first or 8 meV in the second, and that gain is counted. One that runs out of steps may have up to 50 meV left. The size correction (after Kumagai and Oba) uses a static permittivity of 15 to 22 by axis. Of two sites it is on the one that is lowest at a charge of +1, by 0.22 eV in PBEsol. Its other charges were started only there, and on another site its levels may differ.", "Only the nearest neighbours are listed, so longer bonds may be left out. In such a compound of W, HSE06's gap may be too wide as well as too narrow, and the levels' depths err with it. The edges' error also passes into the formation energies of charged states, and of those with a shallow or localised carrier.", "The remaining notes are on the crystal's structure and ground state.", "In a wide-gap oxide of Ti, V, Nb, Ta, Mo or W, the gap in r²SCAN is typically 0 to 15% below the measured edge of absorption, by our tests.", "With spin–orbit coupling a gap in r²SCAN is usually too narrow, so it needn't be nearer the real one than the gap without."], "caution": "Some of these results are doubtful; see the notes after them.", "structure": {"cell": {"a": 8.619, "c": 10.155}, "sites": [["Mg", "18f", 0.0423, 0.2698, 0.2075], ["W", "3a", 0, 0, 0], ["W", "3b", 0, 0, 0.5], ["O", "18f", 0.0211, 0.1862, 0.8859], ["O", "18f", 0.0248, 0.1979, 0.3974]], "relaxed_in": "r²SCAN", "starting_structure": "a calculated one from the Alexandria database"}, "values": {"host_band_gap_eV": 4.81, "stable_charges": [1, 0], "further_charges_may_be_stable": true, "transition_levels": [{"charges": "+1/0", "above_valence_band_eV": 3.58, "below_conduction_band_eV": 1.23, "kind": "electron localised at the defect"}], "formation_energy_with_fermi_level_at_valence_band_top_eV": {"+1": -3.15, "0": 0.43}, "formation_energy_with_fermi_level_in_mid_gap_eV": -0.75, "growth_for_these_energies": {"favours_the_defect": "most", "chemical_potentials_from_elements_at_0_K_eV": {"F": -4.44, "O": -3.33}, "in_equilibrium_with": ["the phases into which the crystal would decompose, in its place", "elemental W", "solid MgO from the Materials Project", "solid MgWO₄ from the Materials Project", "solid MgF₂ from the Materials Project"]}, "unpaired_electrons": {"+1": 0, "0": 1}, "capture_of_a_carrier": {"charge_before": 0, "captures": "hole", "zero_phonon_line_eV": 3.58, "relaxation_energy_eV": 1.19, "mean_phonon_energy_meV": 75, "huang_rhys_factor": 15.8, "classical_barrier_to_nonradiative_capture_eV": 1.2, "emission_peak_if_radiative_eV": 2.39, "emission_width_at_300_K_eV": 0.74}}, "ground_state": {"method": "r²SCAN", "program": "our DFT code", "energy_above_hull_meV_per_atom": 33, "magnetic_order": "none"}, "notes_on_the_results": {"notes": ["Aligned by the mean electrostatic potential, HSE06's valence-band top lies 0.76 eV below r²SCAN's, and its conduction-band bottom 0.40 eV above r²SCAN's, whose gap is 3.65 eV with the supercell's settings. These values leave out spin–orbit coupling, which narrows the ground state's gap by 0.10 eV. Unless it is said below, a deep level stays put while those edges move, so its depth changes by that edge's shift.", "At the level (+1/0) the electron is localised on a single W (one with 1 F and 5 O neighbours). Its energy is taken from the orbital that it fills, in the distorted cell with that orbital empty, since r²SCAN would spread it out, and moves with the conduction-band bottom from r²SCAN to HSE06. It isn't known whether the defect can turn negative, since no starting structure put a second electron into the first one's distortion.", "At a charge of +1, it has 3 Mg at 2.02 to 2.29 Å and 1 W at 2.22 Å, where O had 1 W at 1.92 Å and 3 Mg at 2.01 to 2.22 Å. At a charge of 0 the defect has the localised electron. 73% of its orbital is on one W, with 21% in all on three O nearby. The W's 5 bonds to O, of 1.80 to 1.90 Å, lengthen by between 0.00 and 0.10 Å, and its bond to F, of 2.22 Å, shortens by 0.01 Å.", "These energies put the crystal 33 meV per atom above its competing phases of other formulas, so it is taken as level with them, which narrows the chemical potentials' range or fixes them.", "At a charge of 0 the defect can capture a hole from the valence-band top, which frees 3.58 eV. The atoms then move, by 2.0 amu^½ Å in mass-weighted distance, and give 1.19 eV to phonons, so the emission peaks at 2.39 eV. Of that relaxation, 0.40 eV is the correction for the cell's size, mostly for the ions' polarisation beyond it. The motion and its forces are only those within the cell. By the forces that set off that motion, the phonons' mean energy is 75 meV, and so the Huang–Rhys factor is 16. That makes the band 0.70 eV wide at half its height in the cold, and 0.74 eV at 300 K. The two states' parabolas cross 1.2 eV up, which is the classical barrier to capture without light. Any error in HSE06's gap passes into these energies. Stiff modes rule the phonons' mean energy, so the Huang–Rhys factor is a lower bound. The hole is taken from its band's edge, though by this method it first traps itself in this crystal, by 1.02 eV, which would lower the zero-phonon line by as much. In our tests in GaN, this method's emission peaks were 0.15 to 0.9 eV too low.", "At a charge of −1 the extra electrons spread widely from each of the search's usual starting structures that settled in PBEsol, whose conduction band lies too low. A DX centre isn't ruled out.", "By this method an electron also traps itself in the perfect crystal, by 0.83 eV, so no more than the rest of its depth binds it to the defect.", "F₂ and O₂ are taken as no richer than at 1000 K and 1 bar, and all else is at 0 K. With the Fermi level less than 3.15 eV above the valence-band top its energy is below zero, so it would form until it had pushed the Fermi level back."], "on_the_method": {"known_error": "Twenty donors' levels were 0.15 eV from measured ones on average, but the seven deeper than 0.1 eV were 0.4 off and the worst 1.4; formation energies were 0.5 eV off for Schottky and Frenkel pairs, nearly all in halides, and a like calculation of neutral oxygen vacancies was 0.8 eV off."}}, "run_times": {"this_property": ["Our DFT code, r²SCAN single point (20 atoms, 54 k-points): 12 s on 4 vCPUs (AMD EPYC).", "Our DFT code, HSE06 single point with band energies (20 atoms, 3×3×3 k-mesh, bands at 5 k-points): 60 s on 16 vCPUs (AMD EPYC).", "Our DFT code, r²SCAN single point with band energies (20 atoms, 108 k-points, bands at 4 k-points): 12 s on 4 vCPUs (AMD EPYC).", "Our DFT code, r²SCAN DFPT Γ-point phonons, permittivity and Born charges with their ground state (20 atoms, 54 k-points, further k-points of its own for the field's response): 34 s on 16 vCPUs (AMD EPYC).", "pydefect, finite-size charge corrections, 13 runs: 2 to 3 s each on 4 vCPUs, summing to 29 s.", "Its runs, timed or not, include those on the perfect crystal, and any on an element, but not those behind its hull of competing phases."]}}